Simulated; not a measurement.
{"property": "binding energies and charge levels of a defect pair", "host": "silicon", "formula": "Si", "space_group": "Fd-3m", "defect": "Au on a site of Si next to an interstitial C", "symbol": "Au_Si–C_i", "method": "The defects' values and the gaps are calculated by DFT, and not measured. The main ones are the hybrid HSE06's, with r²SCAN's beside them where those were obtained. The program is the DFT code, a plane-wave PAW code, at 420 eV, with one mean-value k-point in each supercell. In every functional the cell is held at r²SCAN's lattice, and the host's sites and the distances between them are r²SCAN's. At each charge r²SCAN relaxed many starts in the small cell (sites, bonds made or broken, spins and random moves), and the best of those in the main cell. HSE06 then relaxed the best few at the charges that might be stable, with further starts where a carrier might settle on one atom. In the main cell the lowest states' energies add r²SCAN's change from that k-point to a 2×2×2 mesh. Charged cells have Kumagai and Oba's correction (Phys. Rev. B 89, 195205), by our own code, with the static permittivity. Band edges are the perfect crystal's in the same functional, a hybrid's from a coarse mesh plus r²SCAN's change to a fine one, and they aren't shifted to the measured gap. As a check of the size, r²SCAN's lowest structures were relaxed again in the large cell. There is no spin–orbit coupling, dispersion term or vibrational energy. Each run's spin is collinear and fixed. Open shells with no net spin were tried only on dangling bonds in a covalent crystal, or where some moments had turned over by themselves. Holes on separate anions were mostly tried only with parallel spins, so their net spin is undecided.", "known_error": "Against 60 measured levels of pairs, most of them in Si and none a deep one in an oxide, this method's HSE06 missed by 0.09 eV on average and by at most 0.42, so close levels or spins may be in the wrong order, and 14 of the 60 came out metastable or at or beyond a band's edge. Against 18 measured binding energies HSE06 missed by 0.21 eV on average and by at most 0.74, nearly always binding too strongly. Other functionals' values weren't checked against measurements. Levels in wide-gap oxides and nitrides are probably less sure, since they move with the share of exact exchange. The large cell moved about 95% of r²SCAN's levels and bindings by 0.09 eV or less, though it tends to move a layered host's further. Searching 61 defects again, with three times the random moves, found a lower state in HSE06 for 5 of them, by 0.2 to 0.5 eV, and at 7 of 183 stable charges.", "definitions": "The two parts are nearest neighbours of their kinds of site, and an interstitial lies beside its partner or on an atom beside it. A binding energy is the separate parts' energy less the pair's, so it's positive where they attract. At a fixed charge the parts share it in the cheapest way that their counted states allow, which may leave a hole (h⁺) or an electron (e⁻) to the crystal. At a given Fermi level each has its own stable charge, and electrons come and go at that level. A neutral defect is the lowest of its neutral state and its charged ones with their carriers given to the crystal, at the band's edge or self-trapped. Each charge has the lowest sites, shape and spin that were found for it, so a level may join states on unlike sites. Levels are thermodynamic. Stable charges, structures and unlabelled values are HSE06's. A level at or just beyond an edge is of a localised state, and may lie inside the real gap, above all where HSE06's is too narrow. Another functional's values are for the same charges, from its own valence band, and may lie outside its own gap. They're left out where no such state was obtained in it, or its lowest isn't counted. A state isn't counted if a carrier has over 30% of its weight spread on the far half of the atoms, so shallow, hydrogen-like levels are missing, and such a donor or acceptor shows as charged across the gap. Nor is one in which the host breaks down at an extreme charge, by joining its anions with more holes than the parts bring or by further atoms leaving their sites, though most that have a milder charge's shape do count, as do most pairs with v_O at +2. Such states weren't searched in full. A state's energy is its cell's less the perfect cell's, with its electrons exchanged at the valence band's top and no reservoir for its atoms. Its nearest atoms are in Å from its middle. An atom's moment is the spin in its share of the cell, which can be a neighbour's dangling bond's. A small v is a vacancy.", "notes_with_values_in_HSE06_unless_they_name_another_method": ["Some of these results are doubtful; see the notes after them."], "band_gap_eV": {"HSE06": 1.14, "r2SCAN": 0.77}, "binding_energies": {"at_fixed_charge": [{"reaction": "Au_Si(0) + C_i(+1) → Au_Si–C_i(+1)", "binding_eV": {"HSE06": 1.3}}, {"reaction": "Au_Si(0) + C_i(0) → Au_Si–C_i(0)", "binding_eV": {"HSE06": 1.44, "r2SCAN": 1.43, "r2SCAN_in_the_large_cell": 1.43}}, {"reaction": "Au_Si(-1) + C_i(0) → Au_Si–C_i(-1)", "binding_eV": {"HSE06": 1.59, "r2SCAN": 1.5, "r2SCAN_in_the_large_cell": 1.49}}, {"reaction": "Au_Si(-1) + C_i(-1) → Au_Si–C_i(-2)", "binding_eV": {"HSE06": 1.57, "r2SCAN": 1.41, "r2SCAN_in_the_large_cell": 1.39}}], "by_fermi_level_in_HSE06": [{"fermi_level": "the valence band's top", "reaction": "Au_Si(+1) + C_i(+1) + e⁻ → Au_Si–C_i(+1)", "binding_eV": {"HSE06": 1.11}}, {"fermi_level": "mid-gap", "reaction": "Au_Si(0) + C_i(0) + e⁻ → Au_Si–C_i(-1)", "binding_eV": {"HSE06": 1.48}}, {"fermi_level": "the conduction band's bottom", "reaction": "Au_Si(-1) + C_i(-1) → Au_Si–C_i(-2)", "binding_eV": {"HSE06": 1.57}}], "between_neutral_defects_in_HSE06": {"binding_eV": {"HSE06": 1.44}, "with_their_carriers_in_the_crystal": []}}, "stable_charges_in_HSE06": [1, 0, -1, -2], "charge_transition_levels": [{"transition": "(+1/0)", "above_valence_band_eV": {"HSE06": 0.19}, "below_conduction_band_in_HSE06_eV": 0.96}, {"transition": "(0/-1)", "above_valence_band_eV": {"HSE06": 0.53, "r2SCAN": 0.44, "r2SCAN_in_the_large_cell": 0.45}, "below_conduction_band_in_HSE06_eV": 0.61}, {"transition": "(-1/-2)", "above_valence_band_eV": {"HSE06": 1.03, "r2SCAN": 0.8, "r2SCAN_in_the_large_cell": 0.79}, "below_conduction_band_in_HSE06_eV": 0.11}], "parts_alone": {"Au_Si": {"stable_charges_in_HSE06": [1, 0, -1], "charge_transition_levels": [{"transition": "(+1/0)", "above_valence_band_eV": {"HSE06": 0.19, "r2SCAN": 0.08, "r2SCAN_in_the_large_cell": 0.1}, "below_conduction_band_in_HSE06_eV": 0.96}, {"transition": "(0/-1)", "above_valence_band_eV": {"HSE06": 0.68, "r2SCAN": 0.52, "r2SCAN_in_the_large_cell": 0.51}, "below_conduction_band_in_HSE06_eV": 0.46}], "levels_at_or_just_beyond_an_edge_in_HSE06": [{"transition": "(+2/+1)", "above_valence_band_eV": {"HSE06": -0.08, "r2SCAN": -0.15, "r2SCAN_in_the_large_cell": -0.1}, "below_conduction_band_in_HSE06_eV": 1.23}, {"transition": "(-1/-2)", "above_valence_band_eV": {"HSE06": 1.18, "r2SCAN": 0.94, "r2SCAN_in_the_large_cell": 0.93}, "below_conduction_band_in_HSE06_eV": -0.04}]}, "C_i": {"stable_charges_in_HSE06": [1, 0, -1], "charge_transition_levels": [{"transition": "(+1/0)", "above_valence_band_eV": {"HSE06": 0.33, "r2SCAN": 0.13, "r2SCAN_in_the_large_cell": 0.12}, "below_conduction_band_in_HSE06_eV": 0.82}, {"transition": "(0/-1)", "above_valence_band_eV": {"HSE06": 1.01, "r2SCAN": 0.7, "r2SCAN_in_the_large_cell": 0.69}, "below_conduction_band_in_HSE06_eV": 0.13}]}}, "states": [{"method": "HSE06, with r²SCAN's change to the finer mesh in its energy", "charge": 3, "stable_for_fermi_levels_eV": null, "net_spin_μB": 0, "structure": "One Si lies between the sites, with 1 C at 1.87 Å, 4 Si at 2.29 to 2.84 Å and 1 Au at 2.55 Å. One C lies 0.71 Å from a 4-fold site of Si, with 4 Si at 1.87 to 1.97 Å. One Au lies 0.45 Å from a 4-fold site of Si, with 5 Si at 2.49 to 2.55 Å.", "energy_eV": {"HSE06": -12761.978}, "of_which_Kumagai_Oba_correction_eV": 0.954}, {"method": "HSE06, with r²SCAN's change to the finer mesh in its energy", "charge": 2, "stable_for_fermi_levels_eV": null, "net_spin_μB": 1, "structure": "One C lies between the sites, with 3 Si at 1.80 to 1.83 Å. One Au lies 0.55 Å from a 4-fold site of Si, with 5 Si at 2.53 to 2.73 Å. Those two atoms are 3.65 Å apart. Of the host's other atoms, these have drawn apart: Si–Si from 2.36 to 3.34 Å. Its largest moments, in μB, are 0.55 on C.", "energy_eV": {"HSE06": -12762.549}, "of_which_Kumagai_Oba_correction_eV": 0.474}, {"method": "HSE06, with r²SCAN's change to the finer mesh in its energy", "charge": 1, "stable_for_fermi_levels_eV": [0.0, 0.19], "net_spin_μB": 2, "structure": "One C lies between the sites, with 3 Si at 1.81 to 1.82 Å. One Au lies 0.57 Å from a 4-fold site of Si, with 5 Si at 2.49 to 2.67 Å. Those two atoms are 3.59 Å apart. Of the host's other atoms, these have drawn apart: Si–Si from 2.36 to 3.33 Å. Its largest moments, in μB, are 0.58 on C, 0.15 on Au, 0.12 on Si, 0.10 on Si and 0.10 on Si.", "energy_eV": {"HSE06": -12762.685}, "of_which_Kumagai_Oba_correction_eV": 0.152, "nearest_atoms": ["C 1.22 1.22 0.50", "Au -1.22 -1.22 -0.50", "Si 2.45 2.45 0.99", "Si 0.62 0.62 -1.11", "Si 0.04 0.04 1.24", "Si -0.26 -2.95 -2.04", "Si -2.95 -0.26 -2.04", "Si -2.81 -2.81 0.66", "Si 1.10 3.90 2.23", "Si 3.90 1.10 2.23"], "next_state_found": {"method": "HSE06, with r²SCAN's change to the finer mesh in its energy", "higher_by_eV": {"HSE06": 0.21}, "net_spin_μB": 0, "structure": "One C lies between the sites, with 3 Si at 1.76 to 1.81 Å. One Au lies 0.57 Å from a 4-fold site of Si, with 5 Si at 2.51 to 2.74 Å. Those two atoms are 3.64 Å apart. Of the host's other atoms, these have drawn apart: Si–Si from 2.36 to 3.31 Å."}}, {"method": "HSE06, with r²SCAN's change to the finer mesh in its energy", "charge": 0, "stable_for_fermi_levels_eV": [0.19, 0.53], "net_spin_μB": 1, "structure": "One C lies between the sites, with 3 Si at 1.81 to 1.82 Å. One Au lies 0.56 Å from a 4-fold site of Si, with 5 Si at 2.48 to 2.65 Å. Those two atoms are 3.58 Å apart. Of the host's other atoms, these have drawn apart: Si–Si from 2.36 to 3.34 Å. Its largest moments, in μB, are -0.52 on C, 0.31 on Au, 0.27 on Si, 0.27 on Si and 0.13 on Si. With opposed moments it may be a broken-symmetry stand-in, in which case the true spin state and the gaps to other spins may differ.", "energy_eV": {"HSE06": -12762.5}, "of_which_Kumagai_Oba_correction_eV": 0, "nearest_atoms": ["C 1.21 1.21 0.51", "Au -1.21 -1.21 -0.51", "Si 2.44 2.44 1.00", "Si 0.03 0.03 1.24", "Si 0.61 0.61 -1.10", "Si -0.21 -2.96 -1.96", "Si -2.97 -0.21 -1.96", "Si -2.79 -2.79 0.66", "Si 1.11 3.90 2.25", "Si 3.90 1.11 2.25"], "next_state_found": {"method": "HSE06, with r²SCAN's change to the finer mesh in its energy", "higher_by_eV": {"HSE06": 0.0}, "net_spin_μB": 3, "structure": "One C lies between the sites, with 3 Si at 1.81 to 1.83 Å. One Au lies 0.56 Å from a 4-fold site of Si, with 5 Si at 2.49 to 2.64 Å. Those two atoms are 3.57 Å apart. Of the host's other atoms, these have drawn apart: Si–Si from 2.36 to 3.34 Å. Its largest moments, in μB, are 0.59 on C, 0.31 on Au, 0.28 on Si, 0.28 on Si and 0.15 on Si."}}, {"method": "HSE06, with r²SCAN's change to the finer mesh in its energy", "charge": -1, "stable_for_fermi_levels_eV": [0.53, 1.03], "net_spin_μB": 0, "structure": "One C lies between the sites, with 3 Si at 1.81 to 1.85 Å. One Au lies 0.59 Å from a 4-fold site of Si, with 5 Si at 2.44 to 2.57 Å. Those two atoms are 3.51 Å apart. Of the host's other atoms, these have drawn apart: Si–Si from 2.36 to 3.33 Å. Its largest moments, in μB, are 0.56 on C, -0.25 on Si and -0.17 on Au.", "energy_eV": {"HSE06": -12761.966}, "of_which_Kumagai_Oba_correction_eV": 0.033, "nearest_atoms": ["C -1.17 1.20 -0.52", "Au 1.17 -1.20 0.52", "Si -2.40 2.44 -1.01", "Si -0.60 0.58 1.09", "Si 0.07 0.04 -1.26", "Si 0.27 -2.91 2.02", "Si 2.93 -0.23 1.97", "Si 2.77 -2.72 -0.69", "Si -3.88 1.12 -2.25", "Si -1.09 3.92 -2.26", "Si 0.38 2.46 2.09"], "next_state_found": {"method": "HSE06, with r²SCAN's change to the finer mesh in its energy", "higher_by_eV": {"HSE06": 0.02}, "net_spin_μB": 2, "structure": "One C lies between the sites, with 3 Si at 1.81 to 1.85 Å. One Au lies 0.60 Å from a 4-fold site of Si, with 5 Si at 2.44 to 2.57 Å. Those two atoms are 3.50 Å apart. Of the host's other atoms, these have drawn apart: Si–Si from 2.36 to 3.33 Å. Its largest moments, in μB, are 0.58 on C, 0.26 on Si and 0.17 on Au."}}, {"method": "HSE06, with r²SCAN's change to the finer mesh in its energy", "charge": -2, "stable_for_fermi_levels_eV": [1.03, 1.14], "net_spin_μB": 1, "structure": "One C lies between the sites, with 3 Si at 1.81 to 1.86 Å. One Au lies 0.59 Å from a 4-fold site of Si, with 5 Si at 2.42 to 2.52 Å. Those two atoms are 3.48 Å apart. Of the host's other atoms, these have drawn apart: Si–Si from 2.36 to 3.34 Å. Its largest moments, in μB, are 0.56 on C.", "energy_eV": {"HSE06": -12760.932}, "of_which_Kumagai_Oba_correction_eV": 0.262, "nearest_atoms": ["C -1.18 1.17 -0.53", "Au 1.18 -1.17 0.53", "Si -2.41 2.40 -1.02", "Si -0.56 0.58 1.07", "Si 0.02 -0.05 -1.27", "Si 2.92 -0.21 1.92", "Si 0.22 -2.93 1.91", "Si 2.71 -2.71 -0.69", "Si -3.90 1.11 -2.28", "Si -1.12 3.90 -2.27", "Si -2.46 -0.37 2.07"], "next_state_found": {"method": "HSE06", "higher_by_eV": {"HSE06": 0.43}, "net_spin_μB": 1, "structure": "One Si lies between the sites, with 1 C at 1.78 Å, 2 Si at 2.27 to 2.71 Å and 1 Au at 2.33 Å. One Au lies on a 4-fold site of Si, with 4 Si at 2.33 to 2.40 Å and 1 C at 2.91 Å. One C lies 0.76 Å from a 4-fold site of Si, with 3 Si at 1.78 to 1.83 Å. Its largest moments, in μB, are 0.24 on Si."}}, {"method": "HSE06, with r²SCAN's change to the finer mesh in its energy", "charge": -3, "stable_for_fermi_levels_eV": null, "net_spin_μB": 0, "structure": "One C lies between the sites, with 3 Si at 1.77 to 1.81 Å. One Au lies 0.62 Å from a 4-fold site of Si, with 5 Si at 2.43 to 2.55 Å. Those two atoms are 3.48 Å apart. Of the host's other atoms, these have drawn apart: Si–Si from 2.36 to 3.25 Å.", "energy_eV": {"HSE06": -12759.527}, "of_which_Kumagai_Oba_correction_eV": 0.685}], "search": {"charges_tried": [-5, -4, -3, -2, -1, 0, 1, 2, 3], "r2SCAN_relaxations_in_the_small_cell": 615, "r2SCAN_relaxations_in_the_main_cell": 57, "HSE06_relaxations": 29}, "host_crystal": {"lattice": "relaxed in r²SCAN", "primitive_cell_Å": ["0.0000 2.7221 -2.7221", "-2.7221 -2.7221 0.0000", "0.0000 2.7221 2.7221"], "atoms_Å": ["Si -2.0415 0.6805 -2.0416", "Si -0.6805 2.0416 2.0416"], "static_permittivity_in_r2SCAN_xx_yy_zz": [11.7, 11.7, 11.7], "supercells": {"small": {"atoms": 64, "nearest_image_Å": 10.9}, "main": {"atoms": 216, "nearest_image_Å": 16.3, "matrix": [[-3, -6, -3], [-3, 0, 3], [-3, 0, -3]], "k_point": [0.23, -0.23, -0.25]}, "large": {"atoms": 512, "nearest_image_Å": 21.8}}}, "notes_on_the_results": {"notes_with_values_in_HSE06_unless_they_name_another_method": ["Au_Si–C_i(+1) is metastable: in r²SCAN the same atoms are 0.42 eV lower as another defect, which isn't counted and wasn't itself searched. There: One C lies on a 4-fold site of Si, with 4 Si at 1.96 to 2.01 Å. One Au lies between the sites, with 6 Si at 2.37 to 2.82 Å. Those two atoms are 4.68 Å apart. Of the host's other atoms, these have drawn apart: Si–Si from 2.36 to 3.27 Å.", "Au_Si–C_i(0) has another spin within 0.1 eV, so its spin is undecided.", "Au_Si–C_i(-1) is metastable: in r²SCAN the same atoms are 0.16 eV lower as another defect, which isn't counted and wasn't itself searched. There: One Au lies between the sites, with 1 C at 2.11 Å and 4 Si at 2.36 to 2.91 Å. One Si lies between the sites, with 6 Si at 2.34 to 2.93 Å and 1 Au at 2.36 Å. One C lies 0.57 Å from a 4-fold site of Si, with 3 Si at 1.92 to 1.93 Å and 1 Au at 2.11 Å. A 4-fold site of Si is empty, 1.02 Å from the Au, 1.41 Å from the Si and 2.93 Å from the C.", "Au_Si–C_i(-1) has another spin within 0.1 eV, so its spin is undecided.", "In r²SCAN, at some Fermi levels, the atoms of Au_Si–C_i are lower as another defect of charge +1, which isn't counted. There: One C lies on a 4-fold site of Si, with 4 Si at 1.96 to 2.01 Å. One Au lies between the sites, with 6 Si at 2.37 to 2.82 Å. Those two atoms are 4.68 Å apart. Of the host's other atoms, these have drawn apart: Si–Si from 2.36 to 3.27 Å.", "Au_Si(+1) has another spin within 0.1 eV, so its spin is undecided.", "Au_Si(0) has another spin within 0.1 eV, so its spin is undecided.", "Au_Si(-1) has another spin within 0.1 eV, so its spin is undecided."]}, "run_times": ["search of many r²SCAN relaxations, four at a time, in the small cell, 15 runs (64 to 65 atoms): 636 to 1,286 s each on 16 vCPUs (AMD EPYC).", "r²SCAN relaxation, in the main cell, 58 runs: 70 to 619 s each on 8 vCPUs (AMD EPYC).", "HSE06 band edges, in the primitive cell (2 atoms): 7 s on 32 vCPUs (AMD EPYC).", "r²SCAN band edges, in the primitive cell, 2 runs (2 atoms): 6 to 14 s each on 32 vCPUs (AMD EPYC).", "HSE06 relaxation, in the main cell, 30 runs: 7 to 32 s each on one H100.", "r²SCAN single point, in the main cell on 2×2×2 k-points, 30 runs: 87 to 338 s each on 16 vCPUs (AMD EPYC).", "r²SCAN single point, in the main cell, 15 runs: 64 to 174 s each on 8 vCPUs (AMD EPYC).", "r²SCAN relaxation, in the large cell: 113 s on 32 vCPUs (AMD EPYC).", "r²SCAN relaxation, in the large cell, 6 runs: 11 to 22 s each on one H100."]}